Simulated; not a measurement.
{"formula": "Mo3Cr3B4", "space_group": "Amm2", "property": "plasma frequency and Fermi velocity", "method": {"name": "r²SCAN", "program": "The DFT code and BoltzTraP2 26.3.1", "known_error": "In our tests on 28 metals, its plasma frequencies missed the measured ones by 13% in the median and were mostly too high, most of all in the magnets Fe and FeSn, at 1.7 and 2.6 times the measured."}, "notes": ["BoltzTraP2 interpolated the bands from 451 irreducible k-points. The sums over the Fermi surface are at 300 K, without spin–orbit coupling. The plasma frequency is Drude's, unscreened. All electrons are taken to have one mean free path λ, which isn't calculated. Correlations that make electrons heavier are left out.", "These are the figures of the magnetic order that is given, and can change much with that order.", "The remaining notes are on the crystal's structure and ground state.", "r²SCAN puts the magnetic metals Cr, Fe and Co too low in energy beside many of their compounds, so one that has been made can seem unstable, most of all where that element is among its competing phases.", "r²SCAN can give a metal moments that are too large, or that the real one lacks, and can choose the wrong order."], "caution": "The crystal's structure or ground state is in some doubt; see the notes after the results.", "values": {"plasma_frequency_eV": 2.85, "rms_fermi_velocity_1e5_m_per_s": 2.61, "resistivity_times_mean_free_path_1e-16_ohm_m2": 17.4, "lowest_plasma_frequency_eV": 2.54, "highest_plasma_frequency_eV": 3.02, "resistivity_times_mean_free_path_along_best_axis_1e-16_ohm_m2": 14.8, "resistivity_times_mean_free_path_along_worst_axis_1e-16_ohm_m2": 21.5}, "structure": {"cell": {"a": 3.101, "b": 8.149, "c": 8.1}, "sites": [["Mo", "2a", 0, 0, 0], ["Mo", "4d", 0, 0.1775, 0.3261], ["Cr", "2a", 0, 0, 0.6472], ["Cr", "4e", 0.5, 0.2484, 0.5754], ["B", "2b", 0.5, 0, 0.2117], ["B", "2b", 0.5, 0, 0.4461], ["B", "4e", 0.5, 0.1111, 0.8178]], "relaxed_in": "r²SCAN", "starting_structure": "a calculated one from the Alexandria database"}, "ground_state": {"method": "r²SCAN", "program": "dft", "energy_above_hull_meV_per_atom": 32, "magnetic_order": "antiferromagnetic"}, "notes_on_the_results": {"notes": ["The plasma frequency is 3.02 eV along a, 2.96 along b and 2.54 along c, with a root mean square of 2.85. On their own k-mesh, these sums have 0.47 states per eV and atom at the Fermi level.", "The resistivity times λ is 14.8 × 10⁻¹⁶ Ω m² along a, 17.1 along b and 21.5 along c, with a harmonic mean of 17.4.", "The remaining notes are on the crystal's structure and ground state.", "Learned potentials relaxed some other structures of this formula and put them higher, and DFT didn't calculate them, so one may still be lower."]}, "run_times": {"this_property": ["r²SCAN single point with band energies, 5 runs (20 atoms, 450 k-points, spin-polarised): from 37 s (bands at 78 k-points) to 2.0 min (bands at 451 k-points) on 16 vCPUs (AMD EPYC), summing to 6.7 min.", "BoltzTraP2, band interpolation and Boltzmann transport, 3 runs (20 atoms): from 6 s (22 bands, 78 irreducible k-points) to 8 s (24 bands, 451 irreducible k-points) on 4 vCPUs (Intel Xeon), summing to 20 s.", "Together these used 1.8 vCPU-hours."]}}